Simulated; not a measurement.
{"formula": "Na4HgI4", "space_group": "I4/m", "property": "orbital make-up of the electronic states", "method": {"name": "r²SCAN+rVV10, with Löwdin's projections of the states", "program": "our DFT code", "known_error": "In our tests on 61 crystals, our DFT code and VASP agreed within 0.05 eV on a centre and 1 point on a share nine times in ten, but another choice of orbitals often changes a share by 10 to 60% of itself, and typically moves a centre by 0.1 eV, or by 0.3 for an early metal's d and 0.7 for a metal's p."}, "notes": ["Our DFT code projects the states on free atoms' orbitals, made orthogonal by Löwdin's method, and our own script averages over energy, so counts and shares are approximate.", "A shell's centre is the mean energy of the middle 80% of its filled states, over all its element's atoms, and its marks are the means around their 10% and 90% points. Its count includes its share of the bonds, so a formally empty shell has one too.", "Energies are from the valence-band top, and states are counted down to −17 eV. A shell may have gaps between its marks, so its centre is a mean and needn't be a level. Weight in a distant band can pull a mark far out, and the centre too.", "The shares of the highest filled and the lowest empty state are means over any states that are degenerate with them. Those within 0.3 eV can differ, since a flatter band nearby can outweigh that state.", "These states are calculated without spin–orbit coupling, which would split Hg 5d and I 5p.", "The remaining notes are on the crystal's structure and ground state.", "The gap in r²SCAN+rVV10 is typically 20 to 30% too narrow, by our tests.", "With spin–orbit coupling a gap in r²SCAN+rVV10 is usually too narrow, so it needn't be nearer the real one than the gap without."], "caution": "Some of these results are doubtful; see the notes after them.", "structure": {"cell": {"a": 10.168, "c": 6.258}, "sites": [["Na", "8h", 0.1064, 0.3238, 0], ["Hg", "2a", 0, 0, 0], ["I", "8h", 0.198, 0.6137, 0]], "relaxed_in": "r²SCAN+rVV10", "starting_structure": "a calculated one from the Alexandria database"}, "values": {"filled_shells": {"Hg 5d": {"electrons_per_atom": 10.0, "centre_eV": -4.63, "lower_mark_eV": -4.7, "upper_mark_eV": -4.6}, "I 5p": {"electrons_per_atom": 5.7, "centre_eV": -0.78, "lower_mark_eV": -1.8, "upper_mark_eV": -0.1}}, "shares_within_0.3_eV_of_the_valence_band_top_percent": {"I 5p": 96, "the rest": 4}, "shares_within_0.3_eV_of_the_conduction_band_bottom_percent": {"I 5p": 6, "the rest": 94}, "shares_of_the_highest_filled_state_percent": {"I 5p": 97, "the rest": 3}, "shares_of_the_lowest_empty_state_percent": {"I 5p": 6, "the rest": 94}}, "ground_state": {"method": "r²SCAN+rVV10", "program": "our DFT code", "energy_above_hull_meV_per_atom": 104, "magnetic_order": "none"}, "notes_on_the_results": {"notes": ["The rest of the states lies in shells that aren't named, such as most elements' outer s, or in no orbital, as between the atoms. At the conduction-band bottom it is so large that the named shells are a poor description. Most metals' empty p shells aren't projected on, so their neighbours' counts and shares take in part of that weight.", "The remaining notes are on the crystal's structure and ground state.", "The crystal's relaxation moved far from the starting structure."]}, "run_times": {"this_property": ["Our DFT code, r²SCAN+rVV10 single point with density of states (9 atoms, 5×5×5 k-mesh, 11×11×11 k-mesh for the density of states): 31 s on 16 vCPUs (Intel Xeon)."]}}